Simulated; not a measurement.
{"defect": "Al in place of Si", "passivant": "H", "place": "2.1 Å into the 4H-SiC from interface 1, 4H-SiC(11-20) under nitrided SiO₂", "stack": "nitrided SiO₂ on 4H-SiC(11-20)", "series": ["H beside an impurity on one Si site of 4H-SiC (at Si141) in a stack of nitrided SiO₂ on 4H-SiC(11-20), by the impurity"], "model": "The clean cell has 251 atoms and is 10.7 × 10.1 Å in the plane. It repeats 15 Å of 4H-SiC and 12 Å of amorphous SiO₂, with no vacuum. In the plane the 4H-SiC has r²SCAN's lattice constant (a = 3.078 Å). The film is one small, fully bonded network of about 2.3 g/cm³, which stands in for the glass. Each face has seven Si–O and one C–Si bonds to the film, with six threefold N atoms in place of C. The cell is one of 48 networks that were annealed by switching bonds under a model of springs, with four H atoms on chosen sorts of site. The learned potential PET-MAD relaxed the lowest, and r²SCAN chose among eight for a low energy, a clean gap, a small field in the channel and a usual density. The cell was aged until 47 anneals and pushes with PET-MAD proposed nothing that r²SCAN put 0.01 eV lower. r²SCAN then relaxed its atoms and its period. A real interface has many local structures, and this is only one.", "method": "Plane-wave PAW DFT in our DFT code, with waves that fade out about a cutoff of 510 eV and end at 561, the one k-point (¼, ¼, ¼) and 0.01 eV of Gaussian smearing. The meta-GGA r²SCAN and the screened hybrid HSE06 each relaxed all the atoms, at a fixed lattice. The learned potential PET-MAD, which knows no charge, relaxed 54 starts of the bare defect and 88 with the passivant, and proposed their forms. Rough neutral single points, and then the relaxed states' orbitals, suggested which charges could be stable with the Fermi level between about -1.6 and 4.7 eV on HSE06's scale below. No charge past ±4 was tried, nor past ±2 in a cell that differs from the clean one only by an O atom or an added H. r²SCAN relaxed the likeliest forms, and any that were built by rule, with the charge +1, 0 or −1 when bare and +2, +1, 0, −1 or −2 with the passivant. In each charge that the bare defect or the passivated one held, it also relaxed any new form among the lowest two that another learned potential found from those forms and 32 or more distortions. For the bare and the passivated defect that search had two rounds, whose starts and forms are counted together, repeats included. The second had more and other distortions, and handed up to twice as many forms to r²SCAN. HSE06 relaxed the lowest of them, and further starts. Each charge's lowest state was then solved again with a free spin and a search for lower electronic states. A charge counts only if it stays at the defect, and its periodic images are removed by this study's own solution of Komsa and Pasquarello's model for layered dielectrics. The single points are only of the charges that HSE06 holds. So small a cell can't show a shallow level. A layer's band edges are calculated apart, in the same functional on a k-mesh, and lined up by the potential at its inner atoms. They are the bulk material's, and lack a thin layer's confinement, though a monolayer's are those of the lone sheet. A crystal's have r²SCAN's shift from spin–orbit coupling, which nothing else has, and a glass's lie in the tails of its bands. No energy has vibrations or temperature.", "known_errors": "Against 10 measured activation energies of H₂'s reaction with dangling bonds and of the H's loss, with zero-point terms, HSE06 was 0.35 eV off on average (16% of their size). That missed our marks, but beat predicting no change between like cases. The others' mean misses were: HISS 0.36 eV (17%), r²SCAN 0.39 eV (18%). At the Si and Ge of a channel, its barriers counted from H₂ in the gas were on average 0.33 eV too low (21%), and its energies to free an H atom 0.48 eV too high (18%). Some of the measured barriers count from H₂ dissolved in the oxide, which could move that first error by 0.1 eV (6%) either way. Those are all in Si, SiGe, SiC or SiO₂, and no other material's, passivant's or step's energy was checked. r²SCAN's anharmonic X–H stretches were on average 2.6% from 12 measured ones, some of them on free surfaces. That failed our check, as it did no better between like cases than predicting no change. Against 10 measured levels of dangling bonds at Si and SiC under SiO₂, HSE06 was 0.58 eV off on average (28% of the gap). That failed our check, as it did no better between like cases than predicting no change. On Si its +1/0 levels were on average 0.31 eV too low (28%), and its 0/−1 levels 0.13 eV too high (12%). On SiC those of a C adatom over a second-layer C, which may not be the measured centre, were 2.01 eV too high (62%). On the hollow site, which was tried afterwards, its +1/0 level was 0.43 eV too low (13%), and its 0/−1 level 0.92 eV too high (28%). Against 46 measured levels of main-group defects in bulk crystals, placed in the middle of such stacks' channels, HSE06 gave a value for 43, and was 0.13 eV off on average (7% of the gap). That missed our marks, but beat predicting no change between like cases. Against 24 measured levels of transition metals placed likewise, HSE06 was 0.18 eV off on average (13% of the gap). That passed our check. Against 9 measured levels in insulators, which are less surely assigned, HSE06 gave a value for 7, and was 0.54 eV off on average (8% of the insulator's calculated gap), mostly too low. That missed our marks, but beat predicting no change between like cases. Against 36 measured valence offsets at insulators, HSE06 was 0.73 eV off on average (36% of their size), mostly too low. That missed our marks, but beat predicting no change between like cases. HSE06's isotropic hyperfine couplings were a median of 22% from 9 measured ones. That missed our marks, but beat predicting no change between like cases. A 4×4 k-mesh moved r²SCAN's formation energies of seven defects by up to 0.03 eV (about 1%) in a stack on Si that is 12 Å wide, and a Si vacancy's by 0.18 eV (about 5%) in one of 11 Å. The search for forms had one round unless the method says two, and it can miss a lower one, above all in a glass. After one round, a harder search put some charge over 0.1 eV lower in r²SCAN in 18 of 70 random defects, by 0.55 eV on average (19% of those formation energies) and up to 1.3. After two, a third round did so in 8 of 50 others, by 0.47 eV on average (23% of those formation energies) and up to 1.0. A state with fewer than two unpaired electrons had our DFT code's light search for lower electronic states, and its standard one lowered none of 180 such states. In 139 defects, VASP's r²SCAN levels on the same structures differed by 0.02 eV on average (0.8% of the first layer's HSE06 gap). In 73 cases drawn at random, a wider search from another seed found a passivated form over 0.1 eV lower in r²SCAN for 21, by up to 3.44 eV (74% of its binding energy). In 69 cases, VASP's r²SCAN binding energy on the same structures differed by 0.03 eV on average (0.5%).", "notes": ["In HSE06's charge −1 the passivant is beyond a covalent bond's length from every atom of the stack.", "The lone interstitial: In HSE06's charge +1 it brings the new bond C82–H252. In HSE06's charge −1 it brings the new bonds Si69–H252, Si83–H252, Si95–H252 and Si101–H252.", "With the passivant: In charge 0 it lies 1.1 Å into the 4H-SiC from interface 1, 4H-SiC(11-20) under nitrided SiO₂.", "With the passivant: In charge −1 it lies 0.7 Å into the 4H-SiC from interface 1, 4H-SiC(11-20) under nitrided SiO₂.", "With the passivant: In charge −2 it lies 0.5 Å into the 4H-SiC from interface 1, 4H-SiC(11-20) under nitrided SiO₂.", "With the passivant: At a level outside the gap of 4H-SiC, one of the two charges would in time give its carrier to those bands. It stays at the defect here, since this thin cell's gap is wider or its own atoms hold it."], "conventions": "Edges, levels and orbitals count from each functional's own valence edge of 4H-SiC, where that layer comes nearest to the bare defect, though a lone interstitial inside that layer counts from the edge at its own place. A built-in field makes that edge vary with depth, which moves any energy that changes the charge. A binding energy is what it takes to remove the passivant, and a reaction energy is negative where passivation gives energy off. An energy at an edge or at mid-gap has the Fermi level there in 4H-SiC, and each defect in its lowest held charge. Atoms keep their numbers in the clean stack, added ones follow those, and z runs across the layers. Each near atom is at its periodic image nearest the defect, so a bond may cross the cell's edge. An IAO charge is an atom's charge in our DFT code's intrinsic atomic orbitals.", "band_edges_eV": {"HSE06": {"4H-SiC": {"valence": 0.0, "conduction": 3.13}, "amorphous SiO₂": {"valence": -2.53, "conduction": 4.94}}, "HISS": {"4H-SiC": {"valence": 0.0, "conduction": 3.67}, "amorphous SiO₂": {"valence": -2.92, "conduction": 5.62}}, "TASK": {"4H-SiC": {"valence": 0.0, "conduction": 2.96}, "amorphous SiO₂": {"valence": -2.37, "conduction": 6.13}}, "r²SCAN": {"4H-SiC": {"valence": 0.0, "conduction": 2.6}, "amorphous SiO₂": {"valence": -2.12, "conduction": 4.24}}, "G₀W₀ from HSE06, in the bulk crystal, on HSE06's scale, with no like correction to the defect's levels": {"known_error": "G₀W₀'s edges aren't shown to be better than the hybrids'. It has no vertex terms or vibrations, its gap of Si is 1.41 eV, or 26% over the 1.12 measured at room temperature, and a start from r²SCAN made seven crystals' gaps 6 to 15% narrower.", "4H-SiC": {"valence": -0.68, "conduction": 3.01}}}, "binding_energy_eV": {"against a free H atom": {"with both in charge 0": {"HSE06": 4.29, "HISS": 4.46, "r²SCAN": 4.05}, "with both in charge −1": {"HSE06": -0.34, "HISS": -0.35, "r²SCAN": -0.14}, "at the valence edge": {"HSE06": 4.29, "HISS": 4.46, "r²SCAN": 4.05}, "at mid-gap": {"HSE06": 2.99, "HISS": 3.1, "r²SCAN": 2.83}, "at the conduction edge": {"HSE06": 1.43, "HISS": 1.26, "r²SCAN": 1.53}}, "against interstitial H, as found at one place 6.8 Å into the 4H-SiC": {"at the valence edge, where HSE06 gives that the charge +1": {"HSE06": 2.65, "r²SCAN": 2.77}, "at mid-gap, where HSE06 gives that the charge +1": {"HSE06": 2.92, "r²SCAN": 2.86}, "at the conduction edge, where HSE06 gives that the charge −1": {"HSE06": 0.25, "r²SCAN": 0.42}}}, "reaction_energy_at_mid-gap_eV": {"exchanging atoms with H₂ molecules": {"HSE06": -0.73, "HISS": -0.84, "r²SCAN": -0.5}}, "effect on the gap of 4H-SiC": {"bare, it has a deep level in the gap; with the passivant, it is neutral across the gap": ["HSE06", "HISS", "r²SCAN"], "bare, it has the charge −1 across the gap, as a fixed charge or an ionised acceptor; with the passivant, it is neutral across the gap": ["TASK"]}, "lowest_held_charges_as_the_Fermi_level_rises_through_that_gap": {"bare": {"HSE06": ["0", "−1"], "HISS": ["0", "−1"], "TASK": ["−1"], "r²SCAN": ["0", "−1"]}, "passivated": {"HSE06": ["0"], "HISS": ["0"], "TASK": ["0"], "r²SCAN": ["0"]}}, "charge_transition_levels_eV": {"bare": {"0/−1": {"HSE06": 0.27, "HISS": 0.47, "TASK": -0.02, "r²SCAN": 0.08}}, "passivated": {"0/−1, which are never the lowest together in HSE06": {"HSE06": 4.9, "HISS": 5.29, "TASK": 4.74, "r²SCAN": 4.28}, "0/−2": {"HSE06": 3.56, "HISS": 3.98, "TASK": 3.27, "r²SCAN": 3.06}, "−1/−2, which are never the lowest together in HSE06": {"HSE06": 2.21, "HISS": 2.67, "TASK": 1.8, "r²SCAN": 1.84}}}, "agreement_of_the_functionals": {"spread_of_the_binding_energy_at_mid-gap": "0.27 eV, or 9% of HSE06's binding energy", "all_give_the_reaction_with_the_elements_one_sign": true}, "bare_at_mid-gap_in_HSE06": [{"charge": "−1", "net_spin_moment_mu_B": 0, "atoms": [{"atom": "Al252", "bonds_angstrom": {"N152": 1.866, "C132": 1.963, "C142": 1.991, "C120": 1.993}, "bond_angles_degrees": [103.0, 107.7, 108.6, 108.6, 113.8, 114.6], "iao_charge": 0.88}], "new_bonds_angstrom": {"C120–Al252": 1.99, "C132–Al252": 1.96, "C142–Al252": 1.99, "N152–Al252": 1.87}, "largest_move_of_a_host_atom_angstrom": {"within 5 Å": 0.13, "beyond": 0.05}, "included_correction_for_periodic_images_eV": 0.07}], "passivated_in_HSE06": [{"charge": "0", "net_spin_moment_mu_B": 0, "atoms": [{"atom": "Al252", "bonds_angstrom": {"C132": 1.945, "C120": 1.958, "C142": 1.967, "N152": 1.974}, "bond_angles_degrees": [102.8, 110.1, 110.5, 110.9, 111.1, 111.2], "iao_charge": 0.87}, {"atom": "H253", "bonds_angstrom": {"N152": 1.022}, "iao_charge": 0.32}], "new_bonds_angstrom": {"C120–Al252": 1.96, "C132–Al252": 1.95, "C142–Al252": 1.97, "N152–Al252": 1.97, "N152–H253": 1.02}, "largest_move_of_a_host_atom_angstrom": {"within 5 Å": 0.19, "beyond": 0.04}, "included_correction_for_periodic_images_eV": -0.01, "near_atoms_angstrom": {"N152": [0.77, -0.5, 0.32], "H253": [0.31, -0.19, 1.18], "Al252": [-0.31, 0.19, -1.18], "C132": [-2.13, -0.49, -1.11], "Si151": [0.67, -2.35, 0.35], "Si159": [2.44, 0.2, 0.31], "C142": [-0.3, 2.16, -1.17], "O198": [-0.29, 2.44, 1.47], "C120": [0.63, -0.49, -2.75], "O222": [-2.42, -0.29, 1.77], "O243": [-0.13, -2.7, 1.7], "Si143": [1.47, 2.67, -1.12], "O246": [3.13, -0.52, 1.62], "Si127": [2.36, 0.15, -2.72], "O200": [-0.79, -1.05, 3.61], "Si121": [-2.97, 0.15, -2.67], "Si123": [-1.19, 2.7, -2.71], "O224": [1.11, 1.69, 3.49], "Si109": [-0.3, 0.15, -4.23]}}, {"charge": "−1", "net_spin_moment_mu_B": 1, "atoms": [{"atom": "Al252", "bonds_angstrom": {"N152": 1.872, "C132": 1.961, "C142": 1.988, "C120": 1.989}, "bond_angles_degrees": [101.7, 108.4, 109.0, 109.2, 113.6, 114.5], "iao_charge": 0.87}, {"atom": "H253", "bonds_angstrom": {}, "iao_charge": -0.05}], "new_bonds_angstrom": {"C120–Al252": 1.99, "C132–Al252": 1.96, "C142–Al252": 1.99, "N152–Al252": 1.87}, "largest_move_of_a_host_atom_angstrom": {"within 5 Å": 0.14, "beyond": 0.05}, "hirshfeld_spins": {"H253": 0.53, "N152": 0.14}, "hyperfine_couplings_MHz": [{"atom": "H253", "isotope": "H-1", "isotropic": 1232.9, "principal_values": [1229.9, 1233.4, 1235.3]}, {"atom": "N152", "isotope": "N-14", "isotropic": 52.9, "principal_values": [46.1, 46.2, 66.5]}, {"atom": "O200", "isotope": "O-17", "isotropic": -18.7, "principal_values": [-27.7, -14.2, -14.1]}, {"atom": "O198", "isotope": "O-17", "isotropic": -16.0, "principal_values": [-25.3, -11.4, -11.3]}], "localised_orbitals": [{"eV": 1.11, "spin": "up", "filling": 1.0, "share_on_the_near_atoms": 0.9, "largest_shares": {"H253": 0.42, "N152": 0.28}}], "included_correction_for_periodic_images_eV": 0.06}, {"charge": "−2", "net_spin_moment_mu_B": 0, "atoms": [{"atom": "Al252", "bonds_angstrom": {"N152": 1.852, "C132": 1.962, "C142": 1.991, "C120": 2.006}, "bond_angles_degrees": [101.3, 107.4, 108.7, 108.8, 114.5, 115.5], "iao_charge": 0.88}, {"atom": "H253", "bonds_angstrom": {"Si171": 1.554}, "iao_charge": -0.27}], "new_bonds_angstrom": {"C120–Al252": 2.01, "C132–Al252": 1.96, "C142–Al252": 1.99, "N152–Al252": 1.85, "Si171–H253": 1.55}, "largest_move_of_a_host_atom_angstrom": {"within 5 Å": 0.34, "beyond": 0.16}, "localised_orbitals": [{"eV": 0.82, "spin": "both", "filling": 1.0, "share_on_the_near_atoms": 0.87, "largest_shares": {"H253": 0.34, "O195": 0.13, "N152": 0.1, "O200": 0.08}}], "included_correction_for_periodic_images_eV": 0.34}], "hydrogen's_vibrations_in_r²SCAN": {"charge": "0", "stretches_with_only_that_bond's_atoms_moving_per_cm": [{"bond": "N152–H253", "length_angstrom": 1.024, "with_H": {"harmonic": 3403, "anharmonic_fundamental": 3257}, "with_D": {"harmonic": 2487, "anharmonic_fundamental": 2408}}], "harmonic_modes_of_its_H_with_all_other_atoms_held_per_cm": [862, 1028, 3296], "their_zero_point_energy_eV": {"H": 0.322, "D": 0.227}}, "higher_forms_with_the_passivant": {"charge 0": {"r²SCAN": [{"eV_higher": 0.14, "net_spin_moment_mu_B": 0, "new_bonds_angstrom": {"C120–Al252": 1.98, "C132–Al252": 1.96, "C142–Al252": 2.0, "N152–Al252": 1.88, "N160–H253": 1.03}}, {"eV_higher": 1.46, "net_spin_moment_mu_B": 0, "new_bonds_angstrom": {"C120–Al252": 1.9, "C132–Al252": 1.93, "C142–H253": 1.1, "N152–Al252": 1.81, "Al252–H253": 1.73}}, {"eV_higher": 1.51, "net_spin_moment_mu_B": 0, "new_bonds_angstrom": {"C120–Al252": 1.98, "C132–Al252": 1.97, "C142–Al252": 1.99, "N152–Al252": 1.87, "O222–H253": 1.0}}, {"eV_higher": 1.61, "net_spin_moment_mu_B": 0, "new_bonds_angstrom": {"C120–Al252": 1.91, "C132–H253": 1.11, "C142–Al252": 1.94, "N152–Al252": 1.86, "Al252–H253": 1.74}}, {"eV_higher": 1.75, "net_spin_moment_mu_B": 0, "new_bonds_angstrom": {"C120–Al252": 1.96, "C132–Al252": 1.97, "C142–Al252": 1.98, "N152–Al252": 1.9, "O222–H253": 1.01}}]}, "charge −1": {"r²SCAN": [{"eV_higher": 0.03, "net_spin_moment_mu_B": 1, "new_bonds_angstrom": {"C120–Al252": 2.01, "C132–Al252": 1.96, "C142–Al252": 1.99, "N152–Al252": 1.89}}]}}, "charges_tried_and_not_held_with_the_passivant": {"r²SCAN": {"+2": "a hole lay in the stack's own filled states, wholly or in part", "+1": "a hole lay in the stack's own filled states, wholly or in part"}}, "run_times": ["r²SCAN relaxation in our DFT code, 28 runs (251 to 252 atoms): 35 to 207 s each on 16 vCPUs (AMD EPYC, Intel Xeon).", "search of the defect's forms with the learned potential PET-MAD, 6 runs (251 to 252 atoms): 272 to 793 s each on 16 vCPUs (AMD EPYC, Intel Xeon).", "r²SCAN single point with a search for lower states in our DFT code, 5 runs (251 to 252 atoms): 76 to 147 s each on 16 vCPUs (AMD EPYC).", "r²SCAN rough single points on the proposed forms in our DFT code, 20 runs (251 to 252 atoms): 47 to 196 s each on 16 vCPUs (AMD EPYC, AMD EPYC 9755, Intel Xeon, Intel Xeon 6975P-C).", "r²SCAN relaxation in our DFT code, 38 runs (251 to 252 atoms): 10 to 21 s each on one H100.", "relaxations with a learned potential, and not DFT, 16 runs (251 to 252 atoms): 4 to 14 s each on one shared H100.", "r²SCAN single point with a search for lower states in our DFT code, 5 runs (251 to 252 atoms): 11 to 13 s each on one H100.", "HSE06 relaxation in our DFT code (251 atoms): 246 s on 16 vCPUs (AMD EPYC).", "HSE06 single point with a search for lower states in our DFT code, 4 runs (251 to 252 atoms): 25 to 33 s each on one H200.", "HSE06 relaxation in our DFT code, 8 runs (251 to 252 atoms): 12 to 24 s each on one H100.", "HSE06 single point with a search for lower states in our DFT code, 6 runs (251 to 252 atoms): 28 to 39 s each on one H100.", "HISS single point with a search for lower states in our DFT code, 5 runs (251 to 252 atoms): 43 to 57 s each on one H100.", "HISS single point with a search for lower states in our DFT code (251 atoms): 45 s on one H200.", "TASK single point with a search for lower states in our DFT code, 5 runs (251 to 252 atoms): 12 to 14 s each on one H100.", "TASK single point with a search for lower states in our DFT code (251 atoms): 71 s on 16 vCPUs (AMD EPYC).", "r²SCAN displacements of hydrogen in our DFT code (252 atoms): 399 s on 16 vCPUs (AMD EPYC 9755).", "HSE06 relaxation in our DFT code, 4 runs (252 atoms): 14 to 22 s each on one H200."]}